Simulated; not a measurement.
{"formula": "Ti3FePt12", "space_group": "P4/mmm", "property": "magnetic ground state among collinear orders", "method": {"name": "r²SCAN", "program": "dft", "known_error": "On metals of V to Ni other than oxides and halides in our tests, it told rightly whether a magnet has a net moment or is an antiferromagnet in 82 of 96, made strong magnets' net moments 14% too large on average, and gave moments to 13 of 22 that have no magnetic order. Its competing phases and elements may have used any of our builds. Put on one zero, their energies agreed within 0.13 meV per atom in nine of ten, but about one magnetic run in fifty ended in another state."}, "notes": ["The moments are spins alone, and a site's is that within a sphere whose radius is about 0.4 of its atom's shortest bond.", "A label such as Pt5 counts that element's sites, in the structure's order.", "The values with spin–orbit coupling rest on a further run, with no atom moved and the spins started along c. All the others leave it out.", "Plain r²SCAN's moments in the antiferromagnetic metals that we tested were about right where the measured ones are large, but 1 to 2 μB too high where those are about 2 μB or less. Plain r²SCAN also gives moments, small or large, to many metals that have no magnetic order."], "caution": "Some of these results are doubtful; see the notes after them.", "values": {"magnetic_order": "antiferromagnetic", "kind_of_order_is_decided_in_this_method": true, "net_moment_μB_per_formula_unit": 0.0, "site_moments_μB": {"Fe": [3.63, -3.63], "Pt5": [0.04, -0.04, 0.0]}, "with_spin_orbit": {"sizes_of_spin_moments_μB": {"Fe": 3.63}}, "without_it_on_the_same_k_points": {"sizes_of_spin_moments_μB": {"Fe": 3.64}}, "list_of_orders": [{"order": "the ground state's order (spins opposed in half of the Fe–Fe pairs at 3.91 Å and all at 15.64 Å)", "energy_meV_per_magnetic_atom": -56}, {"order": "spins opposed in half of the Fe–Fe pairs at 3.91 Å and none at 15.64 Å", "energy_meV_per_magnetic_atom": -56}, {"order": "spins opposed in none of the Fe–Fe pairs at 3.91 Å and all at 15.64 Å", "energy_meV_per_magnetic_atom": -3.8}, {"order": "parallel spins", "energy_meV_per_magnetic_atom": 0}, {"order": "spins opposed in all of the Fe–Fe pairs at 3.91 Å and none at 15.64 Å", "energy_meV_per_magnetic_atom": 11.3}]}, "structure": {"cell": {"a": 3.911, "c": 15.653}, "sites": [["Ti", "1a", 0, 0, 0], ["Ti", "2g", 0, 0, 0.2543], ["Fe", "1b", 0, 0, 0.5], ["Pt", "1c", 0.5, 0.5, 0], ["Pt", "1d", 0.5, 0.5, 0.5], ["Pt", "2h", 0.5, 0.5, 0.2496], ["Pt", "4i", 0, 0.5, 0.1248], ["Pt", "4i", 0, 0.5, 0.3742]], "relaxed_in": "r²SCAN", "starting_structure": "a calculated one from the Alexandria database"}, "ground_state": {"method": "r²SCAN", "program": "dft", "energy_above_hull_meV_per_atom": 0}, "notes_on_the_results": {"notes": ["By their coarse meshes of k-points, the list's energies can be several meV off.", "Spins are opposed in half of the Fe–Fe pairs at 3.91 Å and in all at 5.53 Å. The spins form alternating (101) layers, 3.8 Å apart.", "This is the lowest state found from eight collinear starts. The list's distances and energies, per Fe, are from rougher runs with fewer k-points, on the structure relaxed from parallel spins. With the two compared states relaxed and with the full k-points, this state lies 55 meV per Fe below parallel spins. The list leaves out further states, from +11.9 up."]}}